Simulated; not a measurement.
{"formula": "CsI", "space_group": "Pm-3m", "property": "an insulator's onset of absorption, refractive index and limiting solar efficiency", "method": {"name": "an absorption spectrum, starting from the crystal as relaxed in r²SCAN+rVV10", "program": "dft", "settings": {"gap": "G0W0", "wavelength": 589, "thickness": 500}, "run_in": "r²SCAN+rVV10", "by_quantity": ["optical gap: r²SCAN+rVV10 with independent particles and G₀W₀'s gap, where absorption reaches 1 per μm; by direct transitions alone, 0.08 eV above the indirect gap", "band gap: G₀W₀ from r²SCAN", "birefringence: r²SCAN+rVV10 with independent particles and G₀W₀'s gap, at 589 nm; in size", "birefringence: r²SCAN+rVV10 with independent particles and G₀W₀'s gap, at long wavelengths; in size", "electronic permittivity: r²SCAN+rVV10 with independent particles and G₀W₀'s gap", "refractive index: r²SCAN+rVV10 with independent particles and G₀W₀'s gap, at 589 nm", "refractive index: r²SCAN+rVV10 with independent particles and G₀W₀'s gap, at long wavelengths"], "in_general": "Direct transitions are summed as independent particles, usually on r²SCAN's bands, and all are moved by one shift, to the chosen method's least direct gap. Excitons, local fields, phonons and spin–orbit coupling are left out. Abbe numbers are typically a quarter too high, and absorption near the edge is often only half the measured. The DFT code gives the shifted dielectric function and the gap's transitions, from few k-points, since it interpolates by k·p theory. Our own scripts work out the absorption, indices, Kane energy and a film's limiting efficiency under NREL's ASTM G173 spectrum.", "caveats": ["A shift to G₀W₀'s gap, with no excitons to draw the absorption back down, tends to make the index and its dispersion too low, most where the gap is wide."]}, "notes": ["A shift to G₀W₀'s gap, with no excitons to draw the absorption back down, tends to make the index and its dispersion too low, most where the gap is wide. Our tests of the index and the Abbe number were with HSE06's gap."], "values": {"photon_energy_at_which_absorption_reaches_1_per_μm_in_eV": "6.42 (by direct transitions alone, 0.08 eV above the indirect gap)", "height_of_the_onset_of_absorption_above_the_band_gap_in_eV": 0.08, "Kane_energy_of_the_transition_across_the_least_direct_gap_in_eV": 2.91, "spread_of_the_onset_of_absorption_between_polarisations_in_eV": 0, "absorption_coefficient_at_589_nm_in_per_μm": 0, "limiting_solar_efficiency_of_a_film_500_nm_thick_in_%": 0, "refractive_index_at_589_nm": 1.78, "refractive_index_at_589_nm_if_that_lies_below_the_direct_gap": 1.78, "long-wave_refractive_index_by_independent_particles": 1.75, "electronic_permittivity_by_independent_particles": 3.06, "birefringence_at_589_nm": 0, "birefringence_at_589_nm_if_that_lies_below_the_direct_gap": 0, "long-wave_birefringence_by_independent_particles": 0, "Abbe_number": 39.8, "band_gap_by_G₀W₀_to_which_the_spectrum_is_moved_in_eV": 6.33}, "structure": {"cell": {"a": 4.537}, "sites": [["Cs", "1a", 0, 0, 0], ["I", "1b", 0.5, 0.5, 0.5]], "relaxed_in": "r²SCAN+rVV10", "starting_structure": "a measured one from the Crystallography Open Database"}, "notes_on_the_results": {"notes": ["Optical spectrum by independent particles, in the DFT code with r²SCAN+rVV10, without excitons, local fields, phonons or spin–orbit coupling. Every transition is moved up by 1.81 eV, which makes the least direct gap the same as in G₀W₀ from r²SCAN, 6.42 eV. The band gap in G₀W₀ from r²SCAN is 6.33 eV, and without phonons nothing is absorbed between the two.", "The transition across r²SCAN+rVV10's least direct gap, at Γ, is allowed: its Kane energy 2|p|²/m is 2.91 eV, as a mean over polarisations. Both ends of the gap are degenerate there, and the Kane energy is for one state at one end, summed over those at the other. If their numbers differ, that one state is at the end with fewer. Another strong one lies only 0.08 eV higher, and isn't counted.", "Averaged over polarisations, absorption reaches 1 per μm (10⁴ cm⁻¹) at 6.42 eV, which is 0.08 eV above the band gap of 6.33 eV, and 10 per μm at 6.60 eV. At 589 nm (2.10 eV) there is none.", "Up to 13 eV, the mean ε₂ has peaks of 6.4 at 8.4 eV and 6.2 at 9.8 eV.", "With the ions held, the mean permittivity is 3.06 in the static limit, for a long-wave index of 1.75. At 589 nm the refractive index is 1.78. The index rises by 0.0195 from 656 to 486 nm, for an Abbe number of 39.8.", "So wide a gap takes little sunlight: a film 500 nm thick would have a limiting efficiency of 0.0%."]}, "run_times": {"this_calculation": ["G₀W₀@r²SCAN quasiparticle energies with their ground state, 6 runs (2 atoms): from 4 s (4 k-points, 225 bands, 100 eV screening cutoff) to 3.6 min (4 k-points, 1,709 bands, 400 eV screening cutoff) on 4 vCPUs (Intel Xeon), summing to 4.8 min.", "r²SCAN+rVV10 single point with band energies (2 atoms, 5×5×5 k-mesh, bands at 6 k-points): 2 s on 4 vCPUs (Intel Xeon).", "r²SCAN+rVV10 single point with independent-particle optics, 2 runs (2 atoms, 256 k-points): 4 s (1 k-point for the optics, 9 empty bands) and 24 s (17 empty bands) on 4 vCPUs (Intel Xeon).", "Together these used 21 vCPU-minutes."]}}